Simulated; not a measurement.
{"formula": "TiVO4", "space_group": "C2/m", "property": "electronic permittivity and Born charges", "method": {"name": "HSE06 perturbation theory, with the ions held, on the structure from r²SCAN+U (U = 1.4 eV on Ti and 1 eV on V), in its magnetic order", "program": "dft", "known_error": "In our tests of HSE06 on 15 magnetic insulators, beside four in which it gave no value or didn't finish, the electronic permittivity was typically 6% from the measured one, and no crystal's mean error was much over 10%, except in two compounds of Eu, whose values were 20 and 51% too high."}, "notes": ["The indices and the reflectance, at normal incidence, hold well below the gap and above the vibrations, and the polarisability is by Clausius and Mossotti's relation. A single permittivity is a mean over directions, and the single index and the reflectance follow from the mean electronic permittivity. The principal indices are listed lowest first, and the birefringence is their spread.", "Tensors have x along a and y in the plane of a and b, and a Born tensor is that of the atom at its site's listed position, with a row for each direction of the field. An element's sites are numbered in the structure's order.", "The structure's stability wasn't tested in HSE06.", "The remaining notes are on the crystal's structure and ground state.", "r²SCAN+U can choose the wrong magnetic order, or give one to a crystal that really has none.", "A U can give moments to a compound with one d electron that really has none, as it does the metal SrVO₃, and VO₂, whose ions really pair."], "caution": "Some of these results are doubtful; see the notes after them.", "values": {"electronic_permittivity": 5.08, "refractive_index": 2.25, "principal_refractive_indices": [2.191, 2.248, 2.321], "birefringence": 0.13, "reflectance_below_the_gap": 0.148, "electronic_polarisability_Å3_per_formula_unit": 9.69, "electronic_permittivity_tensor": [[4.93, 0, 0.24], [0, 5.05, 0], [0.24, 0, 5.26]], "born_charges_e": [{"site": "Ti", "mean": 5.92, "tensor": [[5.35, 0, 1.12], [0, 6.17, 0], [0.52, 0, 6.23]]}, {"site": "V", "mean": 4.8, "tensor": [[4.54, 0, -0.23], [0, 4.35, 0], [0.12, 0, 5.52]]}, {"site": "O1", "mean": -2.74, "tensor": [[-4.52, 0, -0.48], [0, -0.88, 0], [-0.26, 0, -2.84]]}, {"site": "O2", "mean": -2.55, "tensor": [[-0.91, 0, -0.38], [0, -0.93, 0], [-0.29, 0, -5.8]]}, {"site": "O3", "mean": -2.6, "tensor": [[-2.02, 0, 0.15], [0, -3.85, 0], [0.08, 0, -1.93]]}, {"site": "O4", "mean": -2.83, "tensor": [[-2.45, 0, -0.18], [0, -4.86, 0], [-0.17, 0, -1.18]]}]}, "structure": {"cell": {"a": 12.203, "b": 3.741, "c": 6.449, "beta": 106.91}, "sites": [["Ti", "4i", 0.1006, 0, 0.197], ["V", "4i", 0.1982, 0, 0.7809], ["O", "4i", 0.0576, 0, 0.8724], ["O", "4i", 0.1338, 0, 0.5147], ["O", "4i", 0.2614, 0, 0.1455], ["O", "4i", 0.3594, 0, 0.7855]], "relaxed_in": "r²SCAN+U (U = 1.4 eV on Ti and 1 eV on V)", "starting_structure": "a calculated one from the Alexandria database"}, "ground_state": {"method": "r²SCAN+U", "program": "dft", "energy_above_hull_meV_per_atom": 2, "magnetic_order": "ferromagnetic", "kind_of_order_is_decided_in_this_method": false}, "notes_on_the_results": {"notes": ["Where the gap without exact exchange is narrow or closed, as it is here, HSE06's electronic permittivity can be far off.", "The remaining notes are on the crystal's structure and ground state.", "The magnetic order is undecided, since the lowest states are too close to rank with confidence."]}, "run_times": {"this_property": ["HSE06 single point (12 atoms, 72 k-points, spin-polarised): 1.7 min on 16 vCPUs (AMD EPYC).", "HSE06 DFPT permittivity and Born charges with their ground state (12 atoms, 72 k-points, spin-polarised): 18 min on 16 vCPUs (AMD EPYC).", "Together these used 5.2 vCPU-hours."]}}